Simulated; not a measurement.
{"formula": "NaAlSi", "space_group": "P4/nmm", "property": "band gap", "method": {"name": "HSE06, without phonons or spin–orbit coupling", "program": "dft", "known_error": "In our tests HSE06 closed several narrow gaps, of up to 0.3 eV, and an optical one of 0.75 eV. A zero can also be false where the real crystal has a lower symmetry."}, "caution": "The crystal's structure or ground state is in some doubt; see the notes after the results.", "values": {"band_gap_eV": 0.0}, "measured": ["Measured: band gap 0 eV (a metal, no gap)."], "structure": {"origin_choice": 2, "cell": {"a": 4.107, "c": 7.325}, "sites": [["Na", "2c", 0.25, 0.25, 0.3628], ["Al", "2a", 0.75, 0.25, 0], ["Si", "2c", 0.25, 0.25, 0.7918]], "relaxed_in": "r²SCAN", "starting_structure": "a measured one from the Crystallography Open Database"}, "ground_state": {"method": "r²SCAN", "program": "dft", "energy_above_hull_meV_per_atom": 0, "band_gap_eV": 0.0, "magnetic_order": "none"}, "notes_on_the_results": {"notes": ["The valence and conduction bands overlap, by at least 0.13 eV.", "The remaining notes are on the crystal's structure and ground state.", "The ground state's bands, in r²SCAN, touch or overlap only slightly, and that functional can close a real gap."]}, "run_times": {"this_property": ["HSE06 single point with band energies (6 atoms, 128 k-points, bands at 6 k-points): 44 s on 16 vCPUs (AMD EPYC)."]}}